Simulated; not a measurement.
{"formula": "Cs3Rb2VF9", "space_group": "P-1", "property": "effective masses", "method": {"name": "r²SCAN+U without spin–orbit coupling or phonons, as the bare bands' conductivity masses, averaged over each edge's carriers at 300 K", "program": "The DFT code and BoltzTraP2 26.3.1"}, "notes": ["A carrier's mass is the harmonic mean over directions.", "The distance to the next band is the least at one k-point, among the states within 0.1 eV of the edge.", "A density-of-states mass is that of one band with both spins which would hold as many carriers.", "The moments are held in their order, which a real crystal may have lost at 300 K. Another order, even of nearly the same energy, can halve or double a heavy mass.", "Values are capped at 50 mₑ. A heavier mass is only rough, and the interpolation's noise can make it far too light.", "These masses can depend strongly on the U, and with the same U two codes differed by a quarter in one of our tests. Real carriers in such a crystal may hop as small polarons, which are left out.", "Coordinates of k are in the reciprocal axes of the conventional cell.", "The remaining notes are on the crystal's structure and ground state.", "In our tests on five chlorides and bromides, the gap in r²SCAN with a U was up to 1.5 eV too narrow. We have tested no fluoride, whose gap may be several eV too narrow.", "r²SCAN+U can choose the wrong magnetic order, or give one to a crystal that really has none.", "A U can give moments to a compound with one d electron that really has none, as it does the metal SrVO₃, and VO₂, whose ions really pair.", "With a U, an order of the d orbitals can distort a crystal far more than it really does."], "caution": "Some of these results are doubtful; see the notes after them.", "structure": {"cell": {"a": 6.656, "b": 6.857, "c": 8.182, "alpha": 90.26, "beta": 90.76, "gamma": 118.9}, "sites": [["Cs", "1a", 0, 0, 0], ["Cs", "2i", 0.3437, 0.6788, 0.2542], ["Rb", "2i", 0.3271, 0.6657, 0.7828], ["V", "1b", 0, 0, 0.5], ["F", "1c", 0, 0.5, 0], ["F", "1d", 0.5, 0, 0], ["F", "1e", 0.5, 0.5, 0], ["F", "2i", 0.021, 0.8104, 0.65], ["F", "2i", 0.1186, 0.2292, 0.6568], ["F", "2i", 0.2924, 0.0882, 0.4276]], "relaxed_in": "r²SCAN+U (U = 1 eV on V)", "starting_structure": "a calculated one from the Alexandria database"}, "values": {"electron_mass_mₑ": "over 50", "electron_masses_by_direction_mₑ": {"along a": "over 50", "along c": "over 50", "normal to the ac plane": "over 50"}, "electron_density_of_states_mass_mₑ": 24, "effective_density_of_conduction_states_at_300_K_per_cm3": 2.9e+21, "conduction_bottom_at": "Γ", "distance_to_the_next_conduction_band_of_its_spin_eV": 0.0, "distance_to_the_conduction_bottom_of_the_other_spin_eV": 0.71, "hole_mass_mₑ": "over 50", "hole_masses_by_direction_mₑ": {"at 4° from the normal to the ab plane": "over 50", "at 9° from a": "over 50", "at 9° from the normal to the ac plane": "over 50"}, "hole_density_of_states_mass_mₑ": 17, "effective_density_of_valence_states_at_300_K_per_cm3": 1.7e+21, "valence_top_at": "zone-boundary point k = (0, 0.5, −0.5)", "distance_to_the_next_valence_band_of_its_spin_eV": 0.67, "distance_to_the_valence_top_of_the_other_spin_eV": 0.69}, "ground_state": {"method": "r²SCAN+U", "program": "dft", "energy_above_hull_meV_per_atom": 33, "magnetic_order": "ferromagnetic", "kind_of_order_is_decided_in_this_method": false}, "notes_on_the_results": {"notes": ["The conduction band comes within 0.02 eV of its bottom at the zone-boundary point k = (0, 0.5, −0.5) too.", "Electrons, whose edge lies at Γ: 140 mₑ along a, 190 along c and 1200 normal to the ac plane, with a harmonic mean of 230. Their band comes within 0.02 eV of that edge at the zone-boundary point k = (0, 0.5, −0.5), where the gap counts as direct. Their density-of-states mass, that of one band with both spins which would hold as many carriers as all their valleys do, is 24.0 mₑ. At the edge's own wavevector, the next band of its spin lies 0.02 eV higher. Among the states within 0.1 eV of the edge, that vertical distance falls to zero. The other spin's edge lies about 0.71 eV higher.", "Holes, whose edge lies at the zone-boundary point k = (0, 0.5, −0.5): 130 mₑ at 4° from the normal to the ab plane, 180 at 9° from a and 660 at 9° from the normal to the ac plane, with a harmonic mean of 200. Their density-of-states mass, that of one band with both spins which would hold as many carriers as all their valleys do, is 16.7 mₑ. At the edge's own wavevector, the next band of its spin lies 0.71 eV lower. Among the states within 0.1 eV of the edge, that vertical distance falls to about 0.67 eV. The other spin's edge lies about 0.69 eV lower.", "The gap of these bands, 1.51 eV, is well under HSE06's, 3.41, but HSE06 can overstate the gaps of such compounds, so either may be the nearer.", "The remaining notes are on the crystal's structure and ground state.", "The crystal's relaxation moved far from the starting structure.", "The crystal's relaxation began in space group P-3m1 with 15 atoms in the primitive cell, and didn't keep that symmetry.", "The magnetic order is undecided, since the lowest states are too close to rank with confidence."], "on_the_method": {"known_error": "We have no test on magnets or on bands as narrow as its electrons' and holes', whose masses depend strongly on the functional and the U, and whose real carriers often hop as small polarons."}}, "run_times": {"this_property": ["r²SCAN+U single point with band energies, 4 runs (15 atoms, 144 k-points, spin-polarised): from 34 s (bands at 36 k-points) to 42 s (bands at 320 k-points) on 16 vCPUs, summing to 2.5 min.", "BoltzTraP2, band interpolation and Boltzmann transport (15 atoms, 3 bands, 85 irreducible k-points): 3 s on 4 vCPUs (AMD EPYC).", "Together these used 40 vCPU-minutes."]}}